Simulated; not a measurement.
{"formula": "NaCuThTe3", "space_group": "Cmcm", "property": "Bader charges", "method": {"name": "r²SCAN+rVV10, with Bader's analysis of the density", "program": "our DFT code", "known_error": "In our tests on over 100 crystals, our DFT code's and VASP's mean charges of an element differed by 0.01 e in the median, and by about 0.3 e at most, in perchlorates, where our DFT code's match a calculation with all the electrons."}, "notes": ["A Bader charge is not an oxidation state: in a salt it's usually smaller, and in an alloy it also counts how the atoms share the space.", "Our own script averages the atoms' charges, and gives any maximum of the density on a bond between two like atoms of a non-metal or metalloid to those atoms.", "The values leave out spin–orbit coupling.", "The remaining notes are on the crystal's structure and ground state.", "r²SCAN+rVV10 puts Cu's and Ag's filled d levels too high, so such a compound's gap is typically 0.6 to 1.1 eV too narrow, and can close.", "With spin–orbit coupling a gap in r²SCAN+rVV10 is usually too narrow, so it needn't be nearer the real one than the gap without."], "structure": {"cell": {"a": 4.338, "b": 14.454, "c": 11.528}, "sites": [["Na", "4c", 0, 0.2422, 0.25], ["Cu", "4c", 0, 0.5248, 0.25], ["Th", "4a", 0, 0, 0], ["Te", "4c", 0, 0.9157, 0.25], ["Te", "8f", 0, 0.3582, 0.5758]], "relaxed_in": "r²SCAN+rVV10", "starting_structure": "a calculated one from the Open Quantum Materials Database"}, "values": {"mean_charges_e": {"Na": 0.87, "Cu": 0.12, "Th": 2.02, "Te": -1.0}, "mean_basin_volumes_Å3": {"Na": 10.8, "Cu": 16.5, "Th": 23.2, "Te": 43.4}}, "ground_state": {"method": "r²SCAN+rVV10", "program": "our DFT code", "energy_above_hull_meV_per_atom": 7, "magnetic_order": "none"}, "run_times": {"this_property": ["Our DFT code, r²SCAN+rVV10 single point with Bader charges (12 atoms, 120 k-points): 63 s on 4 vCPUs (Intel Xeon)."]}}